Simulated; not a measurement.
{"formula": "BaSi(PO4)2", "space_group": "C2/m", "property": "point defect", "of": {"defect": "As on Si's site"}, "method": {"name": "r²SCAN supercell at one k-point, searched from several starting structures in PBEsol, corrected for its size, and set against HSE06's band edges", "program": "VASP 6.6.1, with our DFT code for the band edges and the permittivity, and pydefect 0.10.1 for the correction", "known_error": "Twenty donors' levels were 0.15 eV from measured ones on average, but the seven deeper than 0.1 eV were 0.4 off and the worst 1.4, and localised holes were up to 0.8 eV too deep; formation energies were 0.5 eV off for Schottky and Frenkel pairs, nearly all in halides, and a like calculation of neutral oxygen vacancies was 0.8 eV off."}, "notes": ["Charges from +1 to −3 were calculated, in a supercell of 96 atoms whose images lie 10.5 Å apart. There, at one mean-value k-point, away from Γ, VASP relaxed 20 defect structures with PBEsol, and then, with r²SCAN, the best at each charge that the defect held. A relaxation stops, often at its first step in the second functional, once it is predicted to gain under 4 meV more in the first or 8 meV in the second, and that gain is counted. One that runs out of steps may have up to 50 meV left. The size correction (after Kumagai and Oba) uses a static permittivity of 7.1 to 9.3 by axis.", "The remaining notes are on the crystal's structure and ground state.", "The gap in r²SCAN is typically 20 to 30% too narrow, by our tests."], "caution": "Some of these results are doubtful; see the notes after them.", "structure": {"cell": {"a": 7.902, "b": 4.974, "c": 7.658, "beta": 94.73}, "sites": [["Ba", "2a", 0, 0, 0], ["Si", "2c", 0, 0, 0.5], ["P", "4i", 0.3658, 0, 0.6909], ["O", "4i", 0.2171, 0, 0.5524], ["O", "4i", 0.3203, 0, 0.8793], ["O", "8j", 0.0233, 0.2478, 0.3348]], "relaxed_in": "r²SCAN", "starting_structure": "a calculated one from the Open Quantum Materials Database"}, "values": {"host_band_gap_eV": 7.39, "stable_charges": [1, 0, -1, -2, -3], "transition_levels": [{"charges": "+1/0", "above_valence_band_eV": 3.57, "below_conduction_band_eV": 3.83}, {"charges": "0/-1", "above_valence_band_eV": 3.73, "below_conduction_band_eV": 3.66, "kind": "hole localised at the defect"}, {"charges": "-1/-2", "above_valence_band_eV": 6.07, "below_conduction_band_eV": 1.32}, {"charges": "-2/-3", "above_valence_band_eV": 6.12, "below_conduction_band_eV": 1.28}], "formation_energy_with_fermi_level_at_valence_band_top_eV": {"+1": -2.29, "0": 1.27, "-1": 5.01, "-2": 11.08, "-3": 17.2}, "formation_energy_with_fermi_level_in_mid_gap_eV": 1.27, "growth_for_these_energies": {"favours_the_defect": "most", "chemical_potentials_from_elements_at_0_K_eV": {"As": -1.5, "Si": -7.05}, "in_equilibrium_with": ["solid BaAs₂O₆ (structure by analogy)", "solid AsPO₄ from the Materials Project", "solid BaP₂O₆ from the Materials Project"]}, "unpaired_electrons": {"+1": 0, "0": 1, "-1": 0, "-2": 1, "-3": 0}}, "ground_state": {"method": "r²SCAN", "program": "our DFT code", "energy_above_hull_meV_per_atom": 0, "magnetic_order": "none"}, "notes_on_the_results": {"notes": ["Aligned by the mean electrostatic potential, HSE06's valence-band top lies 0.87 eV below r²SCAN's, and its conduction-band bottom 0.32 eV above r²SCAN's, whose gap is 6.20 eV with the supercell's settings. Unless it is said below, a deep level stays put while those edges move, so its depth changes by that edge's shift.", "At the level (0/−1) the hole is localised on a single As (one with 6 O neighbours). Its energy is taken from the orbital that it empties, in the distorted cell with that orbital filled, since r²SCAN would spread it out, and moves with the valence-band top from r²SCAN to HSE06. In our tests holes that spread this far over their neighbours came out 0.2 to 0.3 eV too deep in a cell of the usual size.", "At a charge of +1, it has 6 O at 1.78 to 1.82 Å, where Si had 6 O at 1.73 to 1.79 Å. At a charge of −1, it has 6 O at 1.97 to 2.22 Å, where Si had 6 O at 1.73 to 1.79 Å. At a charge of −2, with one unpaired electron and 69% of the atoms' spin on one As, it has 4 O at 1.99 to 2.14 Å, where Si had 6 O at 1.73 to 1.79 Å (of which 2 O are now 2.62 to 3.26 Å away), and lies 0.4 Å off the site, and 2 O atoms have moved 1.9 to 2.0 Å away from the defect's site. At a charge of −3, it has 4 O at 2.06 to 2.20 Å, where Si had 6 O at 1.73 to 1.79 Å (of which 2 O are now 3.70 Å away), and 4 O atoms have moved 2.0 Å away from the defect's site. At a charge of 0 the defect has the localised hole. 39% of its orbital is on one As, with 47% in all on six O nearby. The As's 6 bonds to O, of 1.97 to 2.22 Å, shorten by between 0.08 and 0.23 Å.", "The following capture's numbers are only for information, and aren't settled, since the carrier is loosely trapped, and in GaN such a one's emission came out 0.8 eV too low. At a charge of 0 the defect can capture an electron from the conduction-band bottom, which frees 3.66 eV. The atoms then move, by 3.2 amu^½ Å in mass-weighted distance, and give 1.64 eV to phonons, so the emission peaks at 2.02 eV. Of that relaxation, 0.44 eV is the correction for the cell's size, mostly for the ions' polarisation beyond it. The motion and its forces are only those within the cell. By the forces that set off that motion, the phonons' mean energy is 94 meV, and so the Huang–Rhys factor is 17. That makes the band 0.92 eV wide at half its height in the cold, and 0.95 eV at 300 K. The two states' parabolas cross 0.63 eV up, which is the classical barrier to capture without light. Any error in HSE06's gap passes into these energies.", "At a charge of −3 at least one starting structure didn't settle, or rearranged the whole cell, and is left out.", "By this method a hole also traps itself in the perfect crystal, by 0.62 eV, so no more than the rest of its depth binds it to the defect.", "O₂ is taken as no richer than at 1000 K and 1 bar, and all else is at 0 K. With the Fermi level less than 2.29 eV above the valence-band top, or less than 2.39 eV below the conduction-band bottom, its energy is below zero, so it would form until it had pushed the Fermi level back.", "The size correction reaches 2.0 eV, so the energy at a charge of −3 is less sure. The charges 0 and −2 are stable by 0.08 eV at most, which is within this method's error, so they may not all be stable. Only the nearest neighbours are listed, so longer bonds may be left out. HSE06 often makes so wide a gap too narrow, by a few tenths of an eV or, in the widest, by over 2 eV, so levels may lie further from one edge or both than is given, and one just inside the true gap may be missed. The edges' error also passes into the formation energies of charged states, and of those with a shallow or localised carrier."]}, "run_times": {"this_property": ["Our DFT code, r²SCAN single point (12 atoms, 64 k-points): 7 s on 4 vCPUs (AMD EPYC).", "Our DFT code, HSE06 single point with band energies (12 atoms, 36 k-points, bands at 2 k-points): 30 s on 16 vCPUs (AMD EPYC).", "Our DFT code, r²SCAN single point with band energies (12 atoms, 147 k-points, bands at 4 k-points): 12 s on 4 vCPUs (AMD EPYC).", "Our DFT code, r²SCAN DFPT Γ-point phonons, permittivity and Born charges with their ground state (12 atoms, 64 k-points, further k-points of its own for the field's response): 18 s on 16 vCPUs (AMD EPYC).", "pydefect, finite-size charge corrections, 29 runs: 2 to 4 s each on 4 vCPUs (AMD EPYC), summing to 82 s.", "Its runs, timed or not, include those on the perfect crystal, and any on an element, but not those behind its hull of competing phases."]}}